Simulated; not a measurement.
{"formula": "HfCu", "space_group": "P4/nmm", "property": "electric field gradients and quadrupole couplings", "method": {"name": "r²SCAN", "program": "our DFT code", "known_error": "In our tests on 74 crystals, 83 quadrupole couplings of various elements lay typically 10% from the measured ones, and within 25% four times in five, though small ones can be far off."}, "notes": ["The gradients are for atoms at rest. Vzz is the tensor's principal value of largest size. A coupling is the size of eQVzz/h, for the isotope's tabulated quadrupole moment Q (Stone, IAEA, INDC(NDS)-0833, 2021).", "Spin–orbit coupling is left out, which can move the gradients at and beside Hf. In our tests it moved some heavy elements' by next to nothing, and Bi's in Bi₂Se₃ by over half."], "caution": "Some of these results are doubtful; see the notes after them.", "values": {"sites": {"Hf": {"Vzz_1e21_V_per_m2": 12.0, "asymmetry": 0.0, "isotope": "177Hf", "quadrupole_coupling_size_MHz": 980, "highest_NQR_line_MHz": 210}, "Cu": {"Vzz_1e21_V_per_m2": -0.01}}}, "structure": {"origin_choice": 2, "cell": {"a": 3.256, "c": 6.292}, "sites": [["Hf", "2c", 0.25, 0.25, 0.1581], ["Cu", "2c", 0.25, 0.25, 0.5974]], "relaxed_in": "r²SCAN", "starting_structure": "a calculated one, made by putting other elements into a structure from the Materials Project or the Crystallography Open Database and relaxing it with the learned potential PET-OMat"}, "ground_state": {"method": "r²SCAN", "program": "our DFT code", "energy_above_hull_meV_per_atom": 24, "magnetic_order": "none"}, "notes_on_the_results": {"notes": ["At Cu, a coarser mesh of k-points changes the gradient by 117%.", "By Löwdin's projections, Cu's d orbitals hold 9.68 electrons, and dxy + dx²−y² − (dxz + dyz)/2 − dz² is +0.03, with z along the axis of Vzz. These counts move charge from anions to cations, so they compare only between sites with like neighbours, and to about 0.03 electron. A positive imbalance makes Vzz more positive, but uneven p orbitals, which aren't counted, often outweigh it.", "At Hf, a coarser mesh of k-points may change the gradient by up to a quarter, or by 0.04 × 10²¹ V/m² where it is small.", "At Cu the asymmetry comes out as 0.00, with Vzz along c (towards a neighbouring Hf), and 63Cu's coupling and highest NQR line as 0.039 and 0.02 MHz. Only Vzz is given as a value, and it shows only that the gradient is near zero, since in a metal so small a one may be mostly the k-mesh's noise.", "The remaining notes are on the crystal's structure and ground state.", "Only estimates put some other structures of this formula higher, so one may still be lower. They rest on stored DFT results in VASP's r²SCAN, shifted by a fit to the scale of our DFT code's r²SCAN. Only the shift depends on structures that a learned potential relaxed."]}, "run_times": {"this_property": ["Our DFT code, r²SCAN single point with electric field gradients (4 atoms, 14,976 k-points): 24 s on 16 vCPUs (AMD EPYC).", "Our DFT code, r²SCAN single point with electric field gradients (4 atoms, 5,832 k-points): 28 s on 4 vCPUs (AMD EPYC).", "Our DFT code, r²SCAN single point (4 atoms, 3,150 k-points): 28 s on 4 vCPUs (AMD EPYC).", "Together these used 10 vCPU-minutes."]}}